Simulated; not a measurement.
{"formula": "VRhPdCu", "space_group": "P4mm", "property": "plasma frequency and Fermi velocity", "method": {"name": "r²SCAN", "program": "The DFT code and BoltzTraP2 26.3.1", "known_error": "In our tests on 28 metals, its plasma frequencies missed the measured ones by 13% in the median and were mostly too high, most of all in the magnets Fe and FeSn, at 1.7 and 2.6 times the measured."}, "notes": ["BoltzTraP2 interpolated the bands from 1144 irreducible k-points. The sums over the Fermi surface are at 300 K, without spin–orbit coupling. The plasma frequency is Drude's, unscreened. All electrons are taken to have one mean free path λ, which isn't calculated. Correlations that make electrons heavier are left out.", "These are the figures of the magnetic order that is given, and can change much with that order.", "The remaining notes are on the crystal's structure and ground state.", "r²SCAN can give a metal moments that are too large, or that the real one lacks, and can choose the wrong order."], "structure": {"cell": {"a": 3.097, "c": 5.627}, "sites": [["V", "1a", 0, 0, 0], ["Rh", "1b", 0.5, 0.5, 0.2236], ["Pd", "1b", 0.5, 0.5, 0.7256], ["Cu", "1a", 0, 0, 0.4791]], "relaxed_in": "r²SCAN", "starting_structure": "a calculated one from the Alexandria database"}, "values": {"plasma_frequency_eV": 2.1, "rms_fermi_velocity_1e5_m_per_s": 2.92, "resistivity_times_mean_free_path_1e-16_ohm_m2": 40.9, "lowest_plasma_frequency_eV": 2.09, "highest_plasma_frequency_eV": 2.1, "resistivity_times_mean_free_path_along_best_axis_1e-16_ohm_m2": 37.8, "resistivity_times_mean_free_path_along_worst_axis_1e-16_ohm_m2": 49.0}, "ground_state": {"method": "r²SCAN", "program": "dft", "energy_above_hull_meV_per_atom": 57, "magnetic_order": "antiferromagnetic"}, "notes_on_the_results": {"notes": ["The plasma frequency is 2.09 eV in the ab plane and 2.10 along c, with a root mean square of 2.10. On their own k-mesh, these sums have 0.27 states per eV and atom at the Fermi level.", "The resistivity times λ is 37.8 × 10⁻¹⁶ Ω m² in the ab plane and 49.0 along c, with a harmonic mean of 40.9."]}, "run_times": {"this_property": ["r²SCAN single point with band energies, 9 runs (8 atoms, 1,936 k-points, spin-polarised): from 26 s (bands at 84 k-points) to 48 s (bands at 320 k-points) on 16 vCPUs (AMD EPYC), summing to 5.8 min.", "BoltzTraP2, band interpolation and Boltzmann transport, 4 runs (8 atoms, 12 bands): from 5 s (84 irreducible k-points) to 12 s (1,144 irreducible k-points) on 4 vCPUs (AMD EPYC), summing to 29 s.", "Together these used 95 vCPU-minutes."]}}